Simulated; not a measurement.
{"formula": "Ni6Cu3Al", "space_group": "P2_1/m", "property": "electric field gradients and quadrupole couplings", "method": {"name": "r²SCAN", "program": "our DFT code", "known_error": "In our tests on 74 crystals, none a known magnet or with a U, 83 quadrupole couplings lay typically 10% from the measured ones, but small ones can be far off, and in four salts with nearly degenerate d orbitals Fe's Mössbauer splittings were mostly 1.6 to 3 times too large."}, "notes": ["The gradients are for atoms at rest. Vzz is the tensor's principal value of largest size. A coupling is the size of eQVzz/h, for the isotope's tabulated quadrupole moment Q (Stone, IAEA, INDC(NDS)-0833, 2021). A site's number counts its element's sites in the structure's order.", "The gradients are those of the magnetic state, whose order, uneven filling of the orbitals or slight distortion can give a site a gradient or an asymmetry that the structure's symmetry forbids. Where it makes a site's atoms differ, the largest is given. An NQR line leaves out the hyperfine field of that order, which would split it.", "The remaining notes are on the crystal's structure and ground state.", "r²SCAN can give a metal moments that are too large, or that the real one lacks, and can choose the wrong order."], "caution": "Some of these results are doubtful; see the notes after them.", "structure": {"cell": {"a": 7.719, "b": 3.579, "c": 7.945, "beta": 92.16}, "sites": [["Ni", "2e", 0.0469, 0.25, 0.4031], ["Ni", "2e", 0.1566, 0.25, 0.6948], ["Ni", "2e", 0.2445, 0.25, 0.9979], ["Ni", "2e", 0.4497, 0.25, 0.5996], ["Ni", "2e", 0.6461, 0.25, 0.2034], ["Ni", "2e", 0.8584, 0.25, 0.8032], ["Cu", "2e", 0.3456, 0.25, 0.299], ["Cu", "2e", 0.5529, 0.25, 0.9009], ["Cu", "2e", 0.7492, 0.25, 0.5024], ["Al", "2e", 0.9414, 0.25, 0.1125]], "relaxed_in": "r²SCAN", "starting_structure": "a calculated one from the Alexandria database"}, "values": {"sites": {"Ni1": {"Vzz_1e21_V_per_m2": 1.28, "asymmetry": 0.84, "isotope": "61Ni", "quadrupole_coupling_size_MHz": 5.01, "highest_NQR_line_MHz": 2.78}, "Ni2": {"Vzz_1e21_V_per_m2": -1.09, "asymmetry": 0.64, "isotope": "61Ni", "quadrupole_coupling_size_MHz": 4.28, "highest_NQR_line_MHz": 2.28}, "Ni3": {"Vzz_1e21_V_per_m2": 1.6, "asymmetry": 0.68, "isotope": "61Ni", "quadrupole_coupling_size_MHz": 6.27, "highest_NQR_line_MHz": 3.37}, "Ni4": {"Vzz_1e21_V_per_m2": 2.1, "asymmetry": 0.11, "isotope": "61Ni", "quadrupole_coupling_size_MHz": 8.21, "highest_NQR_line_MHz": 4.11}, "Ni5": {"Vzz_1e21_V_per_m2": -1.23, "asymmetry": 0.35, "isotope": "61Ni", "quadrupole_coupling_size_MHz": 4.8, "highest_NQR_line_MHz": 2.45}, "Ni6": {"Vzz_1e21_V_per_m2": 1.42, "asymmetry": 0.7, "isotope": "61Ni", "quadrupole_coupling_size_MHz": 5.54, "highest_NQR_line_MHz": 2.99}, "Cu1": {"Vzz_1e21_V_per_m2": -0.25, "asymmetry": 0.9, "Vzz_axis": "at 53° to its shortest bond (to Ni)", "isotope": "63Cu", "quadrupole_coupling_size_MHz": 1.31, "highest_NQR_line_MHz": 0.741}, "Cu2": {"Vzz_1e21_V_per_m2": -0.22, "asymmetry": 0.97, "isotope": "63Cu", "quadrupole_coupling_size_MHz": 1.2, "highest_NQR_line_MHz": 0.686}, "Cu3": {"Vzz_1e21_V_per_m2": 0.26, "asymmetry": 0.9, "Vzz_axis": "at 17° to its shortest bond (to Ni)", "isotope": "63Cu", "quadrupole_coupling_size_MHz": 1.36, "highest_NQR_line_MHz": 0.768}, "Al": {"Vzz_1e21_V_per_m2": -0.78, "asymmetry": 0.5, "isotope": "27Al", "quadrupole_coupling_size_MHz": 2.77, "highest_NQR_line_MHz": 0.795}}}, "ground_state": {"method": "r²SCAN", "program": "our DFT code", "energy_above_hull_meV_per_atom": 68, "magnetic_order": "ferromagnetic", "kind_of_order_is_decided_in_this_method": false}, "notes_on_the_results": {"notes": ["At Cu1, a coarser mesh of k-points changes the gradient by 6%.", "By Löwdin's projections, Cu1's d orbitals hold 9.75 electrons, and dxy + dx²−y² − (dxz + dyz)/2 − dz² is +0.01, with z along the axis of Vzz; Cu2's d orbitals hold 9.75 electrons, and dxy + dx²−y² − (dxz + dyz)/2 − dz² is +0.01, with z along the axis of Vzz; Cu3's d orbitals hold 9.74 electrons, and dxy + dx²−y² − (dxz + dyz)/2 − dz² is 0.00, with z along the axis of Vzz. These counts move charge from anions to cations, so they compare only between sites with like neighbours, and to about 0.03 electron. A positive imbalance makes Vzz more positive, but uneven p orbitals, which aren't counted, often outweigh it.", "The gradient at Ni1, Ni2, Ni3, Ni4, Ni5 and Ni6 is less sure than the known error says. In our repeats of gradients over 0.3 × 10²¹ V/m² that passed our other checks, our DFT code's and VASP's sizes differed by over a quarter at 17 of 48 sites of Ni and 12 of 44 of Ir, against 4% of all others.", "At Ni1, Ni2, Ni3, Ni4, Ni5, Ni6 and Al, a coarser mesh of k-points may change the gradient by up to a quarter, or by 0.04 × 10²¹ V/m² where it is small.", "Where the asymmetry is near 1, Vzz's sign and axis say little.", "The remaining notes are on the crystal's structure and ground state.", "The magnetic order is undecided, since the lowest states are too close to rank with confidence."]}, "run_times": {"this_property": ["Our DFT code, r²SCAN single point with electric field gradients, 2 runs (20 atoms, spin-polarised): 3.7 min (400 k-points) and 12 min (864 k-points) on 16 vCPUs (Intel Xeon).", "Our DFT code, r²SCAN single point (20 atoms, 440 k-points, spin-polarised): 7.0 min on 16 vCPUs (Intel Xeon).", "Together these used 6.1 vCPU-hours."]}}